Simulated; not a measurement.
{"formula": "BeAs2", "space_group": "C2/c", "property": "point defect", "of": {"defect": "As vacancy", "site": ["As", "4e", 0, 0.0746, 0.25]}, "method": {"name": "r²SCAN supercell at one k-point, searched from several starting structures in PBEsol, corrected for its size, and set against HSE06's band edges", "program": "VASP 6.6.1, with our DFT code for the band edges and the permittivity, and pydefect 0.10.1 for the correction", "known_error": "This sort of defect wasn't checked systematically, but donors' levels deeper than 0.1 eV were 0.4 eV from measured ones on average, and anion vacancies' 0.6 eV; formation energies were 0.5 eV off for Schottky and Frenkel pairs, nearly all in halides, and a like calculation of neutral oxygen vacancies was 0.8 eV off."}, "caution": "Some of these results are doubtful; see the notes after them.", "values": {"host_band_gap_eV": 1.01, "stable_charges": [1, 0], "further_charges_may_be_stable": true, "transition_levels": [{"charges": "+1/0", "above_valence_band_eV": 0.54, "below_conduction_band_eV": 0.47}], "formation_energy_with_fermi_level_at_valence_band_top_eV": {"+1": 2.08, "0": 2.62}, "formation_energy_with_fermi_level_in_mid_gap_eV": 2.58, "growth_for_these_energies": {"favours_the_defect": "most", "chemical_potentials_from_elements_at_0_K_eV": {"As": -0.31}, "in_equilibrium_with": ["solid Be₃As₂ from our own calculations"]}, "opposite_growth": {"chemical_potentials_from_elements_at_0_K_eV": {"As": 0.0}, "in_equilibrium_with": ["elemental As"], "adds_to_formation_energy_eV": 0.31}, "unpaired_electrons": {"+1": 0, "0": 1}}, "structure": {"cell": {"a": 10.694, "b": 10.692, "c": 8.369, "beta": 108.61}, "sites": [["Be", "8f", 0.0826, 0.1862, 0.0755], ["Be", "8f", 0.17, 0.4389, 0.4242], ["As", "4e", 0, 0.0746, 0.25], ["As", "4e", 0, 0.5503, 0.25], ["As", "8f", 0.0798, 0.3125, 0.5705], ["As", "8f", 0.1691, 0.0627, 0.9273], ["As", "8f", 0.2381, 0.3122, 0.2504]], "relaxed_in": "r²SCAN", "starting_structure": "a guess, made by putting other elements into another crystal's structure, and relaxing or resizing it with learned potentials"}, "ground_state": {"method": "r²SCAN", "program": "our DFT code", "energy_above_hull_meV_per_atom": 0, "magnetic_order": "none"}, "notes_on_the_results": {"notes": ["Charges from +3 to −1 were calculated, in a supercell of 48 atoms whose images lie 9.9 Å apart. There, at one mean-value k-point, away from Γ, VASP relaxed 17 defect structures with PBEsol, and then, with r²SCAN, the best at each charge that the defect held. A relaxation stops, often at its first step in the second functional, once it is predicted to gain under 4 meV more in the first or 8 meV in the second, and that gain is counted. One that runs out of steps may have up to 50 meV left. The size correction (after Kumagai and Oba) uses a static permittivity of 11.5 to 12.0 by axis. Of three sites it is on the one that is lowest at a charge of +1, by 0.22 and 0.22 eV in PBEsol. Its other charges were started only there, and on another site its levels may differ. Of the five sites that As has, only three were calculated.", "Aligned by the mean electrostatic potential, HSE06's valence-band top lies 0.23 eV below r²SCAN's, and its conduction-band bottom 0.16 eV above r²SCAN's, whose gap is 0.63 eV with the supercell's settings. Unless it is said below, a deep level stays put while those edges move, so its depth changes by that edge's shift.", "At a charge of 0 the electron has a wide orbital made of the band's own states, so that electron's energy is counted from the conduction-band bottom, and moves with it from r²SCAN to HSE06.", "At a charge of +1, its 2 nearest Be (at first 2.27 Å away) move about 0.45 Å outwards, and its 2 nearest As (at first 2.43 Å away) move about 0.35 Å inwards. At a charge of 0, with one unpaired electron and 57% of the atoms' spin on two As, its 2 nearest Be (at first 2.27 Å away) move about 0.4 Å outwards, and its 2 nearest As (at first 2.43 Å away) move about 0.25 Å inwards.", "The following capture's numbers are only for information, and aren't settled, since a carrier has a wide orbital, which so small a cell confines. At a charge of 0 the defect can capture a hole from the valence-band top, which frees 0.54 eV. The atoms then move, by 2.5 amu^½ Å in mass-weighted distance, and give 0.07 eV to phonons, so the emission peaks at 0.47 eV. By the forces that set off that motion, the phonons' mean energy is 40 meV, and so the Huang–Rhys factor is 1.8. That makes the band 0.13 eV wide at half its height in the cold, and 0.16 eV at 300 K. The two states' parabolas cross 0.75 eV up, which is the classical barrier to capture without light. Any error in HSE06's gap passes into these energies.", "A separate search, for the crystal's doping limits, found this defect lower, with a formation energy at the valence-band top of 3.01 eV at a charge of −1, though perhaps on another site. So a stable charge or a level may be missing or wrong here.", "With the Fermi level at the valence-band top, the formation energy is 4.23 eV at a charge of +3 and 3.68 eV at −1. By these runs those charges are never stable, and in a larger cell the defect may not keep them.", "The remaining notes are on the crystal's structure and ground state.", "At its size, the gap in r²SCAN is typically 20 to 40% too narrow, by our tests, and can be under half the real one."]}, "run_times": {"this_property": ["Our DFT code, r²SCAN single point (24 atoms, 18 k-points): 17 s on 4 vCPUs (AMD EPYC).", "Our DFT code, HSE06 single point with band energies, 2 runs (24 atoms, 45 k-points): 4.1 min (bands at 2 k-points) and 4.5 min (bands at 1 k-point) on 32 vCPUs (AMD EPYC).", "Our DFT code, r²SCAN single point with band energies (24 atoms, 45 k-points, bands at 4 k-points): 12 s on 16 vCPUs (AMD EPYC).", "Our DFT code, r²SCAN DFPT Γ-point phonons, permittivity and Born charges with their ground state (24 atoms, 100 k-points, further k-points of its own for the field's response): 5.8 min on 16 vCPUs (AMD EPYC).", "pydefect, finite-size charge corrections, 19 runs: 2 to 3 s each on 4 vCPUs (Intel Xeon), summing to 40 s.", "Its runs, timed or not, include those on the perfect crystal, and any on an element, but not those behind its hull of competing phases."]}}